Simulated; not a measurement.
{"formula": "Cu10Te4S13", "space_group": "Cm", "property": "point defect", "of": {"defect": "Cu vacancy", "site": ["Cu", "2a", 0, 0, 0]}, "method": {"name": "HSE06 supercell at one k-point, with the atoms held where r²SCAN left them after a search in PBEsol, and corrected for its size", "program": "VASP 6.6.1, with our DFT code for the band gap and the permittivities, our DFT code for the step to the valence-band top, and pydefect 0.10.1 for the correction", "known_error": "This sort of defect wasn't checked systematically, but donors' levels deeper than 0.1 eV were 0.3 eV from measured ones on average, and anion vacancies' 0.5 eV. Any check of this hybrid's levels against measurement, here or in the notes, used r²SCAN's step from the supercell's highest filled level to the valence-band top. None was repeated with the hybrid's own step, which is used here. That step is calculated in our DFT code, and is taken to be the same in VASP."}, "notes": ["The remaining notes are on the crystal's structure and ground state.", "r²SCAN puts Cu's and Ag's filled d levels too high, so such a compound's gap is typically 0.6 to 1.1 eV too narrow, and can close."], "caution": "Some of these results are doubtful; see the notes after them.", "values": {"host_band_gap_eV": 1.25, "stable_charges": [0, -1], "transition_levels": [{"charges": "0/-1", "above_valence_band_eV": null, "below_conduction_band_eV": null}]}, "structure": {"cell": {"a": 10.142, "b": 14.619, "c": 8.914, "beta": 124.49}, "sites": [["Cu", "2a", 0, 0, 0], ["Cu", "2a", 0.4311, 0, 0.9897], ["Cu", "4b", 0.0952, 0.3742, 0.7456], ["Cu", "4b", 0.2147, 0.2545, 0.4976], ["Cu", "4b", 0.3305, 0.1098, 0.2265], ["Cu", "4b", 0.3356, 0.3747, 0.2451], ["Te", "2a", 0.2112, 0, 0.5283], ["Te", "2a", 0.6991, 0, 0.4696], ["Te", "4b", 0.4698, 0.2646, 0.9831], ["S", "2a", 0.2286, 0, 0.02], ["S", "2a", 0.7419, 0, 0.7711], ["S", "2a", 0.9631, 0, 0.2229], ["S", "4b", 0.0781, 0.3867, 0.9921], ["S", "4b", 0.1995, 0.2363, 0.7438], ["S", "4b", 0.3419, 0.1263, 0.4807], ["S", "4b", 0.3693, 0.3747, 0.5203], ["S", "4b", 0.453, 0.2401, 0.2453]], "relaxed_in": "r²SCAN", "starting_structure": "a calculated one from the Open Quantum Materials Database"}, "ground_state": {"method": "r²SCAN", "program": "our DFT code", "energy_above_hull_meV_per_atom": 19, "magnetic_order": "none"}, "notes_on_the_results": {"notes": ["Charges from +1 to −1 were calculated, in a supercell of 54 atoms whose images lie 10.1 Å apart. There, at one mean-value k-point, away from Γ, VASP relaxed nine defect structures with PBEsol, and then, with r²SCAN, the best at each charge that the defect held. A relaxation stops, often at its first step in the second functional, once it is predicted to gain under 4 meV more in the first or 8 meV in the second, and that gain is counted. One that runs out of steps may have up to 50 meV left. The size correction (after Kumagai and Oba) uses a static permittivity of 12.5 to 13.7 by axis. Of three sites it is on the one that is lowest at a charge of −1, by 0.20 and 0.26 eV in PBEsol. Its other charges were started only there, and on another site its levels may differ. Of the six sites that Cu has, only three were calculated.", "VASP then ran HSE06 on three of the defect's structures and on the perfect cell, with the atoms held. Those are the states that were stable in r²SCAN or might become so, and the hybrid hasn't tested any other charge. The valence-band top is the perfect cell's highest level, moved by HSE06's own step from its k-point to the true top, and the gap of 1.2 eV is HSE06's by our DFT code. These values leave out spin–orbit coupling, which narrows the ground state's gap by 0.02 eV. The step from the perfect cell's highest filled level to the valence-band top is 0.29 eV, by two HSE06 runs in our DFT code on r²SCAN's structures: the perfect supercell at its one k-point, and the crystal's own cell on a k-mesh. Having only one k-point shifts that level, usually downwards through the exact exchange, and counting the step from it cancels that error.", "A carrier that is widely spread in r²SCAN isn't shown to be localised in the hybrid. In so small a cell its exchange with itself and the size correction then make its level too deep, so that isn't settled. In our tests such acceptors came out 0.15 to 0.35 eV deeper than measured.", "As the Fermi level rises through the gap, the defect's charge goes from 0 to −1. (0/−1) isn't settled, and came out 0.39 eV above the valence-band top and 0.85 eV below the conduction-band bottom. No positive state was found to be stable in the gap (though the crossing (+1/0) lies only 0.24 eV inside the valence band).", "Counting from the valence-band top, the study from r²SCAN's energies, in the same gap, has (0/−1) shallow, about 0.067 eV from the valence-band top by a hydrogen-like model. Not all of that study's levels are settled.", "At a charge of −1, its 3 nearest S (at first 2.22 Å away) move by under 0.05 Å on average. At a charge of 0, with one unpaired electron and 70% of the atoms' spin on one S and three Cu, its 3 nearest S (at first 2.22 Å away) move by up to 0.2 Å outwards and 0.1 Å inwards."]}, "run_times": {"this_property": ["Our DFT code, HSE06 single point with band energies (27 atoms, 3×3×3 k-mesh, bands at 5 k-points): 6.3 min on 32 vCPUs (AMD EPYC).", "Our DFT code, r²SCAN single point with band energies (27 atoms, 32 k-points, bands at 4 k-points): 13 s on 16 vCPUs (AMD EPYC).", "Our DFT code, r²SCAN DFPT Γ-point phonons, permittivity and Born charges with their ground state (27 atoms, 45 k-points, 135-point k-mesh for the density and further k-points of its own for the field's response): 14 min on 16 vCPUs (AMD EPYC).", "pydefect, finite-size charge corrections, 10 runs: 2 to 3 s each on 4 vCPUs (AMD EPYC), summing to 25 s.", "Our DFT code, HSE06 single point of the perfect supercell for the step to the valence-band top (54 atoms, 1 k-point): 37 s on 16 vCPUs (Intel Xeon).", "Our DFT code, HSE06 single point with band edges for the step to the valence-band top (27 atoms, 64 k-points): 2.9 min on 16 vCPUs (Intel Xeon).", "Its runs, timed or not, include those on the perfect crystal, and the semilocal search for the defect's structures."]}}